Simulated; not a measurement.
{"formula": "AgCuIn2Se4", "space_group": "I-42m", "property": "surface energy and work function", "of": {"face": "(1 0 1)", "termination": "half a plane of Ag, with Se at 0.79 Å beneath it as cut"}, "method": {"name": "r²SCAN+rVV10 on a slab", "program": "dft", "known_error": "In our r²SCAN tests, work functions were 0.2 eV too low on average and up to 0.7 (37 faces of 16 crystals), and five elements' mean surface energies within 21% of measurement; compounds' are untested."}, "notes": ["The surface stress is rough: in our test on one face of a metal, it went from 0.8 to 1.9 N/m with the mesh and the thickness.", "The cut leaves half of one plane on each side, and a face that ends in a whole plane can have very different values.", "The cut breaks 5.1 Ag–Se (2.62 Å) and 5.1 In–Se (2.61 Å) bonds per nm², for the two new faces together.", "The slab is bare and stoichiometric. A learned potential (PET-OMat) chose its cut and starting positions, from which r²SCAN+rVV10 relaxed it. A reconstruction may have been missed, and no other thickness was tried.", "The remaining notes are on the crystal's structure and ground state.", "r²SCAN+rVV10 puts Cu's and Ag's filled d levels too high, so such a compound's gap is typically 0.6 to 1.1 eV too narrow, and can close."], "caution": "Some of these results are doubtful; see the notes after them.", "values": {"surface_energy_J_per_m2": 0.69, "work_function_eV": null, "tensile_surface_stress_averaged_over_directions_N_per_m": 0.3, "outer_atoms_move_out_from_slab_middle_A": {"Ag": -1.14}}, "structure": {"cell": {"a": 5.921, "c": 11.774}, "sites": [["Ag", "2a", 0, 0, 0], ["Cu", "2b", 0, 0, 0.5], ["In", "4d", 0, 0.5, 0.25], ["Se", "8i", 0.2338, 0.2338, 0.3825]], "relaxed_in": "r²SCAN+rVV10", "starting_structure": "a calculated one from the Alexandria database", "slab": {"atoms": 48, "thickness_A": 15.9, "surface_cell": {"a": 5.92, "b": 13.18, "gamma": 90.0}}}, "ground_state": {"method": "r²SCAN+rVV10", "program": "dft", "energy_above_hull_meV_per_atom": 6, "magnetic_order": "none"}, "notes_on_the_results": {"notes": ["The crystal has next to no gap, but the slab has one of 0.57 eV, and its Fermi level is taken at the middle of that. So its levels are unreliable, and aren't given as values.", "Relaxing moves Ag atoms by up to 1.2 Å, so the values are of a face that has rearranged, and may no longer end as it was cut.", "Another cut of this face gives 0.77 J/m², as the mean of its two sides.", "Another cut of this face gives 0.69 J/m²."]}, "run_times": {"this_property": ["The learned potential PET-OMat, first guess at the structure, which DFT may not use (8 atoms): 9 s on 4 vCPUs (Intel Xeon).", "The learned potential PET-OMat, screening and relaxations of candidate slabs, 3 runs (at most 112 atoms): from 41 s (1 face) to 5.0 min (13 faces) on 16 vCPUs (AMD EPYC), summing to 6.5 min.", "r²SCAN+rVV10 relaxation in a fixed cell, 5 runs (cell with vacuum): from 1.9 min (40 atoms, 21 k-points, 6 steps) to 3.8 min (48 atoms, 28 k-points, 6 steps) on 16 vCPUs (AMD EPYC), summing to 13 min.", "r²SCAN+rVV10 single point, 9 runs: from 70 s (8 atoms, 1,280 k-points) to 2.8 min (48 atoms, 50 k-points, cell with vacuum) on 16 vCPUs, summing to 16 min.", "r²SCAN+rVV10 single point with band energies, 4 runs (cell with vacuum): from 2.6 min (48 atoms, 50 k-points, bands at 18 k-points) to 6.0 min (48 atoms, 50 k-points, bands at 22 k-points) on 16 vCPUs (AMD EPYC), summing to 15 min.", "Together these used 13 vCPU-hours.", "These runs were for 5 cuts of its faces together."]}}